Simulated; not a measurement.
{"formula": "ZrCo4Ga3", "space_group": "R-3m", "property": "plasma frequency and Fermi velocity", "method": {"name": "r²SCAN", "program": "Our DFT code and BoltzTraP2 26.3.1", "known_error": "In our tests on 28 metals, its plasma frequencies missed the measured ones by 13% in the median and were mostly too high, most of all in the magnets Fe and FeSn, at 1.7 and 2.6 times the measured."}, "notes": ["BoltzTraP2 interpolated the bands from 732 irreducible k-points. The sums over the Fermi surface are at 300 K, without spin–orbit coupling, averaged over magnetic domains. The plasma frequency is Drude's, unscreened. All electrons are taken to have one mean free path λ, which isn't calculated. Correlations that make electrons heavier are left out.", "These are the figures of the magnetic order that is given, and can change much with that order.", "The remaining notes are on the crystal's structure and ground state.", "r²SCAN puts the magnetic metals Cr, Fe and Co too low in energy beside many of their compounds, so one that has been made can seem unstable, most of all where that element is among its competing phases.", "r²SCAN can give a metal moments that are too large, or that the real one lacks, and can choose the wrong order."], "caution": "The crystal's structure or ground state is in some doubt; see the notes after the results.", "structure": {"cell": {"a": 4.169, "c": 20.473}, "sites": [["Zr", "3a", 0, 0, 0], ["Co", "6c", 0, 0, 0.1279], ["Co", "6c", 0, 0, 0.3804], ["Ga", "3b", 0, 0, 0.5], ["Ga", "6c", 0, 0, 0.2497]], "relaxed_in": "r²SCAN", "starting_structure": "a calculated one from the Alexandria database"}, "values": {"plasma_frequency_eV": 2.83, "rms_fermi_velocity_1e5_m_per_s": 3.74, "resistivity_times_mean_free_path_1e-16_ohm_m2": 25.1, "lowest_plasma_frequency_eV": 1.87, "highest_plasma_frequency_eV": 3.21, "resistivity_times_mean_free_path_along_best_axis_1e-16_ohm_m2": 20.5, "resistivity_times_mean_free_path_along_worst_axis_1e-16_ohm_m2": 45.5}, "ground_state": {"method": "r²SCAN", "program": "our DFT code", "energy_above_hull_meV_per_atom": 48, "magnetic_order": "antiferromagnetic"}, "repeats": [{"of": "a sum over the Fermi surface", "report": ["Fermi surface at 300 K, on the structure that our DFT code relaxed, by BoltzTraP2 on VASP's bands in r²SCAN without spin–orbit coupling, averaged over magnetic domains.", "The plasma frequency is 3.21 eV in the ab plane and 1.87 along c, with a root mean square of 2.83. The root-mean-square velocity is 3.74 × 10⁵ m/s. On its own k-mesh and at 300 K, this sum has 0.28 states per eV and atom at the Fermi level.", "With one mean free path for all electrons, the resistivity times that path is 20.5 × 10⁻¹⁶ Ω m² in the ab plane and 45.6 along c, with a harmonic mean of 25.1.", "Each run chooses its own uniform k-mesh, which here has 2,662 points, so part of any difference from another run may be the mesh's."], "run_times": {"this_calculation": ["BoltzTraP2, band interpolation and Boltzmann transport, 3 runs (16 atoms): from 4 s (12 bands, 104 irreducible k-points) to 6 s (14 bands, 275 irreducible k-points) on 4 vCPUs, summing to 15 s."]}}], "notes_on_the_results": {"notes": ["The plasma frequency is 3.21 eV in the ab plane and 1.87 along c, with a root mean square of 2.83. On their own k-mesh, these sums have 0.28 states per eV and atom at the Fermi level.", "The resistivity times λ is 20.5 × 10⁻¹⁶ Ω m² in the ab plane and 45.5 along c, with a harmonic mean of 25.1.", "The remaining notes are on the crystal's structure and ground state.", "In its magnetic order, a distortion strains the crystal by up to 2.5% and shifts atoms by up to 0.03 Å, which is averaged out in the structure that is given."]}, "run_times": {"this_property": ["Our DFT code, r²SCAN single point with band energies, 6 runs (16 atoms, 420 k-points, spin-polarised): from 48 s (bands at 104 k-points) to 1.7 min (bands at 320 k-points) on 16 vCPUs (AMD EPYC), summing to 7.1 min.", "BoltzTraP2, band interpolation and Boltzmann transport, 3 runs (16 atoms): from 3 s (12 bands, 104 irreducible k-points) to 8 s (12 bands, 732 irreducible k-points) on 4 vCPUs (AMD EPYC), summing to 16 s.", "Together these used 1.9 vCPU-hours."]}}